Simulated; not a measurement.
{"formula": "V12Co", "space_group": "R-3m", "property": "relaxed structure and formation energy", "method": {"name": "r²SCAN", "program": "dft", "known_error": "On magnetic metals in our tests, it missed measured formation enthalpies by 0.08 eV per atom and volumes by 2% on average. Its competing phases and elements may have used any of our builds. Put on one zero, their energies agreed within 0.13 meV per atom in nine of ten, but about one magnetic run in fifty ended in another state."}, "notes": ["A learned potential took the relaxation's first steps, and DFT finished it. No distortion of lower symmetry was looked for, except any that an order of spins or orbitals brings, so the crystal may be unstable against one.", "The hull is built from a list of measured and predicted phases of these elements, in the same method. Most of those were relaxed by a learned potential and then loosely by DFT, which in a few left the potential's cell as it was.", "In our tests the cohesive energies of 22 transition metals missed by 0.4 eV per atom on average, and a compound carries its elements' errors in proportion.", "The states at the Fermi level are averaged over about 0.1 eV.", "A label such as V1 counts that element's sites, in the structure's order.", "The formation energy is relative to bcc V and ferromagnetic fcc Co (lower in r²SCAN than its usual form).", "Our list of phases has no other structure of this formula, so none was compared.", "r²SCAN puts the magnetic metals Cr, Fe and Co too low in energy beside many of their compounds, so one that has been made can seem unstable, most of all where that element is among its competing phases. In our tests, the formation energies of CoSb, Co₂P, Zr₂Co, HfCo₂, FeGe, FeSi and Cr₃Si lay about 0.1 to 0.2 eV per atom above measured ones, but those of Pt's alloys with Cr or Fe (CrPt₃, FePt, FePt₃ and Fe₃Pt) lay about as far below.", "r²SCAN can give a metal moments that are too large, or that the real one lacks, and can choose the wrong order."], "values": {"formation_energy_eV_per_atom": 0.051, "energy_above_hull_meV_per_atom": 101, "cohesive_energy_eV_per_atom": 4.62, "band_gap_eV": 0.0, "states_at_fermi_level_per_eV_per_atom": 0.81, "unenhanced_sommerfeld_coefficient_mJ_per_K2_per_mol_of_atoms": 1.91, "density_g_per_cm3": 6.36, "volume_Å3_per_atom": 13.47, "magnetic_order": "ferrimagnetic", "kind_of_order_is_decided_in_this_method": true, "net_moment_μB_per_formula_unit": 0.48, "dimensions_of_bonding": 3, "is_polar": false, "nearest_neighbours_Å": {"V–V": 2.29, "V–Co": 2.42}, "neighbours": {"V1": "15 V at 2.76 to 3.01 Å", "V2": "13 V (4 at 2.78, 6 at 2.84 and 3 at 2.92 Å) and 3 Co at 2.81 Å", "V3": "14 V (1 at 2.29 and 13 at 2.72 to 3.01 Å)", "V4": "11 V at 2.38 to 2.84 Å and 1 Co at 2.42 Å [icosahedron]", "Co": "12 V (6 at 2.42 and 6 at 2.81 Å) [icosahedron]"}, "lowest_mixture_of_other_formulas": [{"formula": "V", "share_of_atoms": 0.692}, {"formula": "V3Co", "space_group": "Pm-3n", "share_of_atoms": 0.308, "formation_energy_eV_per_atom": -0.16, "structure_is_from": "the Materials Project"}], "energy_above_that_mixture_meV_per_atom": 101}, "structure": {"cell": {"a": 4.809, "c": 26.233}, "sites": [["V", "6c", 0, 0, 0.1673], ["V", "6c", 0, 0, 0.3505], ["V", "6c", 0, 0, 0.4564], ["V", "18h", 0.165, 0.835, 0.7417], ["Co", "3a", 0, 0, 0]], "relaxed_in": "r²SCAN", "before_relaxation": {"source": "a calculated one from the Open Quantum Materials Database", "space_group": "R-3m", "cell": {"a": 4.787, "c": 26.033}, "sites": [["V", "6c", 0, 0, 0.1671], ["V", "6c", 0, 0, 0.3505], ["V", "6c", 0, 0, 0.4579], ["V", "18h", 0.165, 0.835, 0.7426], ["Co", "3a", 0, 0, 0]]}}, "run_times": {"relaxation_and_ground_state": ["The learned potential PET-OMat, first guess at the structure, which DFT may not use (13 atoms): 9 s on 4 vCPUs (AMD EPYC).", "r²SCAN single point (13 atoms, 50 k-points, spin-polarised): 51 s on 4 vCPUs (Intel Xeon).", "r²SCAN relaxation (13 atoms, 256 k-points, spin-polarised, 8 steps): 56 s on 16 vCPUs (Intel Xeon).", "r²SCAN single point, 33 runs (13 atoms, 256 k-points, light settings): from 13 s to 6.9 min (spin-polarised) on 4 vCPUs, summing to 64 min.", "r²SCAN single point, 40 runs (spin-polarised): from 7 s (13 atoms, 500 k-points) to 6.3 min (13 atoms, 256 k-points, light settings) on 16 vCPUs, summing to 40 min.", "r²SCAN single point with band energies (13 atoms, 500 k-points, bands at 154 k-points, spin-polarised): 58 s on 16 vCPUs (Intel Xeon).", "Together these used 16 vCPU-hours."]}}